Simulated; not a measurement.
{"formula": "BaPdSb", "space_group": "P-6m2", "property": "Bader charges", "method": {"name": "r²SCAN+rVV10, with Bader's analysis of the density", "program": "our DFT code", "known_error": "In our tests on over 100 crystals, our DFT code's and VASP's mean charges of an element differed by 0.01 e in the median, and by about 0.3 e at most, in perchlorates, where our DFT code's match a calculation with all the electrons."}, "notes": ["A Bader charge is not an oxidation state: in a salt it's usually smaller, and in an alloy it also counts how the atoms share the space.", "Our own script averages the atoms' charges, and gives any maximum of the density on a bond between two like atoms of a non-metal or metalloid to those atoms.", "Electrons between the atoms, as in an electride, count as an atom's unless the density has a maximum there.", "The values leave out spin–orbit coupling."], "structure": {"cell": {"a": 4.577, "c": 4.903}, "sites": [["Ba", "1a", 0, 0, 0], ["Pd", "1d", "1/3", "2/3", 0.5], ["Sb", "1f", "2/3", "1/3", 0.5]], "relaxed_in": "r²SCAN+rVV10", "starting_structure": "a calculated one, made by putting other elements into a structure from the Materials Project or the Crystallography Open Database and relaxing it with the learned potential PET-OMat"}, "values": {"mean_charges_e": {"Ba": 1.32, "Pd": -0.74, "Sb": -0.58}, "mean_basin_volumes_Å3": {"Ba": 28.0, "Pd": 27.3, "Sb": 33.6}}, "ground_state": {"method": "r²SCAN+rVV10", "program": "our DFT code", "energy_above_hull_meV_per_atom": 0, "magnetic_order": "none"}, "run_times": {"this_property": ["Our DFT code, r²SCAN+rVV10 single point with Bader charges (3 atoms, 3,150 k-points): 25 s on 4 vCPUs (AMD EPYC)."]}}